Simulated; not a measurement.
{"formula": "Mg5Au2Ge", "space_group": "Pbam", "property": "Bader charges", "method": {"name": "r²SCAN, with Bader's analysis of the density", "program": "our DFT code", "known_error": "In our tests on over 100 crystals, our DFT code's and VASP's mean charges of an element differed by 0.01 e in the median, and by about 0.3 e at most, in perchlorates, where our DFT code's match a calculation with all the electrons."}, "notes": ["A Bader charge is not an oxidation state: in a salt it's usually smaller, and in an alloy it also counts how the atoms share the space.", "Our own script averages the atoms' charges, and gives any maximum of the density on a bond between two like atoms of a non-metal or metalloid to those atoms.", "Electrons between the atoms, as in an electride, count as an atom's unless the density has a maximum there.", "The values leave out spin–orbit coupling."], "values": {"mean_charges_e": {"Mg": 1.55, "Au": -2.58, "Ge": -2.58}, "mean_basin_volumes_Å3": {"Mg": 6.7, "Au": 40.5, "Ge": 40.0}}, "structure": {"cell": {"a": 6.344, "b": 11.209, "c": 4.345}, "sites": [["Mg", "2a", 0, 0, 0], ["Mg", "4g", 0.1484, 0.2744, 0], ["Mg", "4h", 0.1684, 0.6001, 0.5], ["Au", "4h", 0.0807, 0.8432, 0.5], ["Ge", "2c", 0, 0.5, 0]], "relaxed_in": "r²SCAN", "starting_structure": "a calculated one from the Alexandria database"}, "ground_state": {"method": "r²SCAN", "program": "our DFT code", "energy_above_hull_meV_per_atom": 77, "magnetic_order": "none"}, "run_times": {"this_property": ["Our DFT code, r²SCAN single point with Bader charges (16 atoms, 288 k-points): 29 s on 16 vCPUs (Intel Xeon)."]}}